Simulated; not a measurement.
{"title": "On fluorinated monoclinic ZrO₂(-111), with 18.0 F per nm², one Zr atom takes 1 NMe₃", "sort": "ligand addition", "process": "A model of a step in thermal atomic layer etching. Materials and reagents are varied systematically, so this pair needn't be a known or workable etch.", "surface": "fluorinated monoclinic ZrO₂(-111), with 18.0 F per nm². The reacting atom is one of the top Zr atoms, chosen for its bonds to F. As prepared it has 5 F and 3 O as neighbours, of which 1 F is terminal. But the starting surface here is a rebuilt form that a search found, 0.85 eV below the prepared one in r²SCAN+rVV10, in which the Zr atom has already come out onto the surface, 6.4 Å from its site, and has 6 F as neighbours. An O and an F have also traded sites 8 Å from that atom, which gives 0.2 eV of that gain.", "notation": "Each energy is that of its equation's right side less the left, so it's negative where energy is released. What isn't in square brackets is a gas. NMe₃ is trimethylamine.", "series": [{"series": "On fluorides and fluorinated surfaces, a metal atom takes 1 NMe₃", "what_changes": "the surface", "here": "fluorinated monoclinic ZrO₂(-111), with 18.0 F per nm²"}, {"series": "On fluorinated monoclinic ZrO₂(-111), with 18.0 F per nm², one Zr atom takes 1 of a neutral base", "what_changes": "the ligand", "here": "NMe₃"}, {"series": "On fluorinated monoclinic ZrO₂(-111), with 18.0 F per nm², one Zr atom takes one NMe₃ after another", "what_changes": "their number", "here": 1}], "method": {"slab": "The slab was cut from the bulk crystal, with 3 trilayers, of which the lowest is held. Some of the top layer's O were each exchanged for two F, at places that were sought with the learned potential PET-MAD and ranked in r²SCAN+rVV10. That layer is an oxyfluoride, with about a quarter of the F below the surface. Its back has the same ending, which is held too. For this record DFT relaxed all but the 48 held atoms of the slab's 132 (Zr₃₆O₄₈F₄₈), in a periodic cell of 11.97 by 12.18 Å at 114° (1.33 nm²) that is 30 Å high.", "dft": "Plane-wave PAW DFT in our DFT code, with a cutoff of 570 eV (around which the plane waves fade out), the Γ point alone, Gaussian smearing of 0.02 eV and a dipole correction. Each gas is one molecule in a box, at the same cutoff. Structures were converged on r²SCAN+rVV10's own forces, to 0.03 eV/Å unless a doubt says otherwise, by our optimiser, in which a learned potential only chooses the next point. Each energy is then a single point with a search for lower electronic states, magnetic ones included. The values in HSE06-D3(BJ), rev-vdW-DF2, RPBE and ωB97M-V are such single points on r²SCAN+rVV10's structures, and not those methods' own minima or saddles. RPBE has no dispersion term, so can put a state that dispersion binds, as it does a large adsorbed molecule, far too high.", "search": "Each changed surface was searched with the potential PET-MAD-S 1.6, learned from r²SCAN without spin, with D3(BJ) added, in 432 to 768 relaxations from random starts, short hot dynamics, ligands placed anew and hops of anions. Only forms in which every ligand is whole and bonded to the reacting atom, and no other metal atom has moved by over 1.6 Å, were counted. Those counts include a deeper search, from new starts and with more moves of anions, for the starting surface, the surface with 1 NMe₃ on its Zr atom and the surface without its Zr atom and 4 F. The prepared surface stays the start unless DFT puts another form over 0.1 eV lower. For the surface with 1 NMe₃ on its Zr atom, DFT also relaxed a form that was found from another start, or on the matching slab of Hf. A further search began from a form of the state before that DFT had relaxed. The vacancy was also searched without the limit on moves, which found nothing over 0.1 eV below the given form. More starts were then made from these states' forms and their relatives' (with other ligands, or more or fewer, on this slab or a like one), and most were first relaxed and ranked with a second learned potential. Such a start led DFT to the given form of [the starting surface] and [the surface without its Zr atom and 4 F]. This record's counts and times leave out that ranking, and the starts that weren't kept. Molecules' shapes and spins were searched with the learned potential OrbMol-v2. DFT relaxed the lowest one or few of each, and its own lowest is given. A lower form may exist."}, "known_errors": ["This sort of step hasn't been checked against measurements on surfaces.", "A search with twice the effort and another seed led DFT to a form of one of the changed surfaces over 0.1 eV lower in 11 of 46 repeated cases (by up to 1.33 eV). Those repeats were made without any deeper search. On halides, slabs with 1.5 to 2.1 times the atoms changed 12 cases' energies by 0.076 eV on average (2.1% of their mean size), and by at most 0.22. VASP, on the same structures and where it found the same total moments, changed 26 cases' energies by 0.035 eV on average (1.3% of their mean size), and by at most 0.18. A finer k-mesh changed 24 cases' energies by 0.007 eV on average (0.2% of their mean size), and by at most 0.08.", "With two or more ligands on the atom, one search alone can miss a far lower form. ", "Molecules and crystals passed our check of the changes between like cases, against measured or tabulated enthalpies, which include the vibrations that these energies lack. r²SCAN+rVV10's mean errors, with their shares of the enthalpies' mean size, were 0.17 eV (5%) for 19 sublimations of halides, 0.10 eV (9%) for 13 gaseous dimers and adducts, 0.31 eV (33%) for 9 gas reactions that each exchange two to four F for Cl (half of it from InF₃ alone) and 0.33 eV (35%) for 4 reactions that form gaseous acetylacetonates. In the first two groups its values mostly lie above the enthalpies. On r²SCAN+rVV10's structures the four shares were 4, 8, 50 and 52% in HSE06-D3(BJ); 11, 10, 39 and 46% in rev-vdW-DF2; 43, 42, 41 and 53% in RPBE; 4, 5, 35 and 24% in ωB97M-V.", "Energies are electronic ones, extrapolated to no smearing, with no zero-point, thermal or entropy terms and no spin–orbit coupling. They hold for this slab and coverage, and the slab's size wasn't varied for this case.", "These are differences between minima. No barrier was calculated, nor any decomposition of the ligands, and each gas is the one written molecule, though some would condense or form larger ones."], "values": [{"quantity": "energy to take up the last ligand", "definition": "[the starting surface] + NMe₃ → [the surface with 1 NMe₃ on its Zr atom]", "eV": {"r²SCAN+rVV10": -1.66, "HSE06-D3(BJ)": -1.61, "rev-vdW-DF2": -1.33, "RPBE": 0.05, "ωB97M-V": -1.76}, "agreement": "The 4 methods with dispersion agree on the sign, and span 0.43 eV, or 26% of r²SCAN+rVV10's value. RPBE, without dispersion, has the opposite sign to r²SCAN+rVV10."}, {"quantity": "energy for the atom to leave with its ligands", "definition": "[the surface with 1 NMe₃ on its Zr atom] → [the surface without its Zr atom and 4 F] + ZrF₄(NMe₃)", "eV": {"r²SCAN+rVV10": 3.08, "HSE06-D3(BJ)": 2.97, "rev-vdW-DF2": 2.37, "RPBE": 0.27, "ωB97M-V": 3.24}, "agreement": "The 4 methods with dispersion agree on the sign, and span 0.87 eV, or 28% of r²SCAN+rVV10's value. RPBE, without dispersion, has the same sign as r²SCAN+rVV10."}, {"quantity": "energy for the atom to leave as its plain halide", "definition": "[the starting surface] → [the surface without its Zr atom and 4 F] + ZrF₄", "eV": {"r²SCAN+rVV10": 2.66, "HSE06-D3(BJ)": 2.46, "rev-vdW-DF2": 2.09, "RPBE": 0.89, "ωB97M-V": 2.71}, "agreement": "The 4 methods with dispersion agree on the sign, and span 0.62 eV, or 23% of r²SCAN+rVV10's value. RPBE, without dispersion, has the same sign as r²SCAN+rVV10."}, {"quantity": "energy of the whole removal from this site", "definition": "[the starting surface] + NMe₃ → [the surface without its Zr atom and 4 F] + ZrF₄(NMe₃)", "eV": {"r²SCAN+rVV10": 1.43, "HSE06-D3(BJ)": 1.35, "rev-vdW-DF2": 1.04, "RPBE": 0.31, "ωB97M-V": 1.48}, "agreement": "The 4 methods with dispersion agree on the sign, and span 0.44 eV, or 31% of r²SCAN+rVV10's value. RPBE, without dispersion, has the same sign as r²SCAN+rVV10."}], "notes": ["With 1 NMe₃, 1 of the surface's own O has changed site. That state's energy includes this, on which the methods can differ much."], "states": {"about": "All of these are r²SCAN+rVV10's, unless a key names another method. An atom's number is its place in the cell, and a bonded neighbour is any atom within about 1.3 times the sum of the covalent radii. A slab's gap and edges are those of the whole thin slab at its k-points, surface states and underside included, so they aren't the material's own. Where a molecule has no bound empty level, its LUMO is a state of its box. The dipole is the whole cell's, and is positive where its positive end is on top. Numbers differ from state to state. Positions are those of the reacting atom, its ligands and their bonded neighbours, or of the atoms around a vacancy, with the vacuum along +z.", "each": [{"state": "the starting surface", "formula": "Zr₃₆O₄₈F₄₈", "other_starts_relaxed_by_dft_lie_higher_by_eV": [0.19, 0.33, 0.33, 0.37, 0.37, 0.43, 0.43, 0.85], "bonded_neighbours_Å": {"Zr112": "F128 1.89, F131 1.89, F95 1.90, F124 2.22, F130 2.22, F127 2.24"}, "bonds_that_tie_it_to_the_surface_Å": {"Zr112": [2.22, 2.22, 2.24]}, "bader_charges_e": {"Zr112": 2.82}, "gap_eV": {"r²SCAN+rVV10": 4.6, "HSE06-D3(BJ)": 5.74}, "band_edges_from_the_vacuum_eV": {"r²SCAN+rVV10": {"highest_filled": -9.79, "lowest_empty": -5.18}, "HSE06-D3(BJ)": {"highest_filled": -10.65, "lowest_empty": -4.91}}, "dipole_e_Å": -0.2, "positions_Å": "F95 0.27 -3.77 18.82; Zr112 -0.48 -2.16 18.16; F124 -1.20 -0.70 16.65; F127 0.88 -2.41 16.40; F128 -1.99 -1.82 19.26; F130 -1.85 -3.40 16.92; F131 0.73 -0.84 18.77"}, {"state": "the surface with 1 NMe₃ on its Zr atom", "formula": "Zr₃₆C₃H₉NO₄₈F₄₈", "other_starts_relaxed_by_dft_lie_higher_by_eV": [0.3, 0.4, 0.46, 0.86, 0.88, 1.32, 1.44, 1.46, 1.47], "bonded_neighbours_Å": {"Zr112": "F121 1.90, F117 1.90, F130 2.07, F122 2.12, F115 2.15, N133 2.33"}, "bonds_that_tie_it_to_the_surface_Å": {"Zr112": [2.07, 2.12, 2.15]}, "ligands'_bonds_to_metal_atoms_Å": ["NMe₃: N133–Zr112 2.33"], "rise_from_its_starting_place_Å": -0.12, "bader_charges_e": {"Zr112": 2.82, "N133": -1.13, "sum over the ligands": 0.17}, "gap_eV": {"r²SCAN+rVV10": 4.57, "HSE06-D3(BJ)": 5.63}, "band_edges_from_the_vacuum_eV": {"r²SCAN+rVV10": {"highest_filled": -7.94, "lowest_empty": -3.37}, "HSE06-D3(BJ)": {"highest_filled": -8.7, "lowest_empty": -3.08}}, "dipole_e_Å": 1.16, "positions_Å": "Zr112 -0.50 -2.11 18.04; F115 -1.06 -0.60 16.62; F117 0.20 -3.56 19.05; F121 -1.83 -1.39 19.18; F122 0.93 -2.38 16.49; F130 -1.82 -3.32 16.98; N133 1.00 -0.78 19.23; C134 0.89 0.64 18.81; C135 0.67 -0.89 20.67; C136 2.40 -1.25 19.04; H137 -0.14 0.97 18.95; H138 1.17 0.74 17.77; H139 1.56 1.26 19.42; H140 1.39 -0.30 21.25; H141 0.72 -1.93 20.98; H142 -0.33 -0.51 20.84; H143 3.08 -0.63 19.62; H144 2.67 -1.17 17.99; H145 2.47 -2.29 19.37"}, {"state": "NMe₃", "formula": "C₃H₉N", "bader_charges_e": {"N1": -1.03}}, {"state": "the surface without its Zr atom and 4 F", "formula": "Zr₃₅O₄₈F₄₄", "other_starts_relaxed_by_dft_lie_higher_by_eV": [0.06, 0.09, 0.1, 0.12, 0.15, 1.17, 1.21, 1.3, 1.33, 1.37], "bonded_neighbours_Å": {"F123": "Zr105 1.89", "F126": "Zr111 1.89", "F121": "Zr102 1.89", "Zr105": "F123 1.89, F99 2.23, O92 2.12, O109 2.15, O89 2.19, O86 2.23, O79 2.25", "F124": "Zr106 1.90", "Zr112": "F127 1.88, F117 2.12, F100 2.24, F114 2.41, O85 2.06, O109 2.15, O89 2.16", "Zr106": "F124 1.90, F119 2.19, O88 2.11, O108 2.13, O85 2.16, O91 2.25, O80 2.30"}, "gap_eV": {"r²SCAN+rVV10": 4.55, "HSE06-D3(BJ)": 5.69}, "dipole_e_Å": 0.01, "positions_Å": "Zr105 8.45 9.46 14.56; Zr106 14.61 13.20 14.60; Zr112 11.37 10.92 15.24; F121 5.50 10.90 16.69; F123 8.24 9.57 16.44; F124 14.81 12.93 16.47; F126 4.81 7.33 17.01"}, {"state": "ZrF₄(NMe₃)", "formula": "ZrC₃H₉NF₄", "bonded_neighbours_Å": {"Zr1": "F3 1.92, F5 1.92, F2 1.92, F4 1.92, N6 2.45"}, "bader_charges_e": {"Zr1": 2.75, "F2": -0.71, "F3": -0.71, "F4": -0.71, "F5": -0.71, "N6": -1.1}, "homo_lumo_gap_eV": {"r²SCAN+rVV10": 6.0, "HSE06-D3(BJ)": 7.18}, "positions_Å": "Zr1 9.66 8.24 7.39; F2 8.22 9.27 6.63; F3 10.98 8.48 6.02; F4 9.49 6.33 7.34; F5 10.59 9.01 8.88; N6 7.96 7.94 9.13; C7 6.78 7.29 8.55; C8 7.59 9.25 9.68; C9 8.51 7.10 10.20; H10 6.00 7.14 9.31; H11 6.38 7.92 7.75; H12 7.06 6.32 8.14; H13 6.83 9.14 10.46; H14 8.47 9.73 10.10; H15 7.19 9.88 8.88; H16 7.77 6.95 11.00; H17 9.40 7.58 10.62; H18 8.79 6.13 9.79"}, {"state": "ZrF₄", "formula": "ZrF₄", "bonded_neighbours_Å": {"Zr1": "F5 1.90, F3 1.90, F2 1.90, F4 1.90"}, "bader_charges_e": {"Zr1": 2.75, "F5": -0.69}}]}, "run_times": ["r²SCAN+rVV10 relaxation in our DFT code, with the learned potential PET-MAD choosing the steps, 40 runs (127 to 145 atoms): 41 to 336 s each on 16 vCPUs (AMD EPYC, AMD EPYC 9755, Intel Xeon).", "r²SCAN+rVV10 single point in our DFT code, with a search for lower electronic states, 40 runs (127 to 145 atoms): 79 to 359 s each on 16 vCPUs (AMD EPYC, AMD EPYC 9755, Intel Xeon, Intel Xeon 6975P-C).", "search for low forms with the learned potential PET-MAD and D3(BJ), 9 runs (127 to 145 atoms): 866 to 5,855 s each on 16 vCPUs (AMD EPYC, Intel Xeon).", "search for low forms with the learned potential PET-MAD and D3(BJ), 2 runs (132 atoms): 2,909 to 4,368 s each on 32 vCPUs (AMD EPYC, Intel Xeon).", "rev-vdW-DF2 single point in our DFT code, with a search for lower electronic states, 4 runs (127 to 145 atoms): 70 to 159 s each on 16 vCPUs (AMD EPYC, AMD EPYC 9755).", "RPBE single point in our DFT code, with a search for lower electronic states, 4 runs (127 to 145 atoms): 56 to 87 s each on 16 vCPUs (AMD EPYC, AMD EPYC 9755).", "HSE06-D3(BJ) single point in our DFT code, with a search for lower electronic states, 4 runs (127 to 145 atoms): 18 to 22 s each on one H100.", "ωB97M-V single point in our DFT code, with a search for lower electronic states, 4 runs (127 to 145 atoms): 46 to 72 s each on one H100.", "search for a molecule's low forms with the learned potential OrbMol-v2, 3 runs (5 to 18 atoms): 13 to 56 s each on 8 vCPUs (AMD EPYC, Intel Xeon).", "r²SCAN+rVV10 relaxation of a molecule in our DFT code, with the learned potential OrbMol-v2 choosing the steps, 3 runs (5 to 18 atoms): 17 to 39 s each on 16 vCPUs (AMD EPYC).", "r²SCAN+rVV10 single point of a molecule in our DFT code, with a search for lower electronic states, 2 runs (5 to 13 atoms): 40 to 44 s each on 8 vCPUs (AMD EPYC).", "rev-vdW-DF2 single point of a molecule in our DFT code, with a search for lower electronic states, 2 runs (5 to 13 atoms): 20 to 22 s each on 8 vCPUs (AMD EPYC).", "RPBE single point of a molecule in our DFT code, with a search for lower electronic states, 2 runs (5 to 13 atoms): 11 to 12 s each on 8 vCPUs (AMD EPYC).", "HSE06-D3(BJ) single point of a molecule in our DFT code, with a search for lower electronic states (13 atoms): 30 s on 8 vCPUs (AMD EPYC).", "ωB97M-V single point of a molecule in our DFT code, with a search for lower electronic states (13 atoms): 89 s on 8 vCPUs (AMD EPYC).", "r²SCAN+rVV10 single point of a molecule in our DFT code, with a search for lower electronic states (18 atoms): 72 s on 16 vCPUs (Intel Xeon).", "rev-vdW-DF2 single point of a molecule in our DFT code, with a search for lower electronic states (18 atoms): 56 s on 16 vCPUs (Intel Xeon).", "RPBE single point of a molecule in our DFT code, with a search for lower electronic states (18 atoms): 20 s on 16 vCPUs (AMD EPYC 9755).", "HSE06-D3(BJ) single point of a molecule in our DFT code, with a search for lower electronic states (18 atoms): 12 s on one H100.", "ωB97M-V single point of a molecule in our DFT code, with a search for lower electronic states (18 atoms): 18 s on one H100.", "HSE06-D3(BJ) single point of a molecule in our DFT code, with a search for lower electronic states (5 atoms): 12 s on one H200.", "ωB97M-V single point of a molecule in our DFT code, with a search for lower electronic states (5 atoms): 14 s on one H200."]}